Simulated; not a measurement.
{"material": "amorphous Nb₀.₉Al₀.₁O₂.₄ on GaN", "family": "amorphous insulators on GaN and silicon carbide", "design": {"channel": "GaN", "host": "Nb", "guest": "Al", "share": 0.1, "nitrogen": 0}, "what": "one cell of amorphous Nb₀.₉Al₀.₁O₂.₄", "formula": "Al3Nb27O72", "method": "Quenched from the melt with the learned potential PET-MAD, which also gave the vibrations, and relaxed with its cell in r²SCAN (our DFT code). The gap with vibrations is from one snapshot, so its difference from the gap at rest is noisy. A gap is at Γ. It passes over one filled level for every 20 anions, and up to as many empty ones that are spread over fewer than ten atoms. The number of empty levels that are passed over is 0 in r²SCAN, 0 in HSE06, and in dielectric-dependent PBE0 0 at rest and 2 in the snapshot. So those four gaps may not all end on the same level. With no empty level passed over in each, and the same filled ones, the gaps would be 3.33, 4.35, 5.18 and 4.47 eV. Our DFT code is version 0.2.0, and VASP is version 6.6.1, in our patched build r10. PET-MAD gives forces in two ways, as the gradient of its energy and by a quicker direct prediction, which needn't agree with it. This cell was quenched with the gradient, and the glasses in the method's own check against measurements with the direct forces. The optical permittivity is from r²SCAN in VASP.", "check_against_measurements": {"summary": "Barriers for holes were compared with 18 photoemission values from three groups, mostly of simple oxides on GaN. A change of insulator within one group's values was 0.63 eV off, against 1.03 eV for predicting no change, but among the metal oxides alone it was hardly better than predicting no change. Barriers for electrons failed the same check (1.6 eV off, no better than no change), and oxynitrides, the interface's own dipole and the other properties are unchecked.", "properties": {"barrier for holes": {"bar": "missed, with an error in a change of 0.63 eV, where 0.5 was allowed and predicting no change gives 1.03", "least_change_taken_as_resolved": "0.65 eV"}}, "failed": {"barrier for electrons": "an error in a change of 1.63 eV, against a bar of 0.50 and 1.60 for predicting no change"}}, "known_limit": "Against 12 measured cases on GaN and SiC, ten of this method's conduction edges were within about 0.8 eV, as often high as low. MgO's was about 3 eV too low, and that of an oxide of Al and Ti 1.5 eV too high. So a change in the barrier for electrons between insulators was no better than predicting none.", "caveats": ["By our own rule, a cell is partly crystallised if its cations' strongest Bragg peak is over half a perfect crystal's. Glassy ones have 0.15 to 0.4 of it, and some lie between.", "The hybrid's gaps of these glasses can miss those of real films by about 2 eV either way. Silica's is 9.9 eV against a measured 8.9 (Afanas'ev and Stesmans, 2000), and MgO's barriers on GaN are 2.3 eV for holes and 0.1 for electrons, against a measured 1.2 and 2.8 (Supardan and colleagues, 2019)."], "quench_ps": 14.7, "partly_crystallised": false, "density_g_cm3": 3.736, "optical_permittivity_zz": 3.891, "gap_ev": {"r2scan": 3.33, "hse06": 4.352, "dielectric_dependent_pbe0": 5.184, "dielectric_dependent_pbe0_with_vibrations": 4.692}, "cations": {"Al": {"anions_around": 4.333, "median_bond_angstrom": 1.792}, "Nb": {"anions_around": 5.185, "median_bond_angstrom": 1.924}}, "largest_force_left_ev_angstrom": 0.055, "structure_from_learned_potential": {"lattice_angstrom": [[11.893, 0.0, 0.0], [0.0, 11.893, 0.0], [0.0, 0.0, 11.893]], "sites_fractional": [["Al", 0.1645, 0.5894, 0.6695], ["O", 0.4845, 0.3659, 0.0369], ["Nb", 0.5238, 0.4639, 0.924], ["O", 0.7004, 0.6731, 0.4514], ["Nb", 0.2375, 0.9859, 0.7294], ["O", 0.9781, 0.051, 0.1269], ["O", 0.7952, 0.9674, 0.7232], ["Nb", 0.2101, 0.7532, 0.2709], ["O", 0.0826, 0.6609, 0.2908], ["O", 0.3494, 0.3441, 0.3941], ["O", 0.4992, 0.0985, 0.8711], ["Nb", 0.7347, 0.6434, 0.288], ["O", 0.9263, 0.5343, 0.8798], ["O", 0.3574, 0.715, 0.2179], ["O", 0.9441, 0.1423, 0.8833], ["Nb", 0.8641, 0.2255, 0.7675], ["Nb", 0.4686, 0.248, 0.1569], ["Nb", 0.6666, 0.658, 0.6045], ["Al", 0.0703, 0.5052, 0.9116], ["Nb", 0.9982, 0.8235, 0.6343], ["O", 0.3555, 0.7726, 0.9981], ["O", 0.1459, 0.5742, 0.8109], ["O", 0.1005, 0.7138, 0.6146], ["O", 0.3002, 0.0481, 0.4202], ["O", 0.7398, 0.6857, 0.8716], ["O", 0.1642, 0.776, 0.1126], ["O", 0.0074, 0.2612, 0.6941], ["O", 0.2814, 0.7402, 0.4259], ["O", 0.7853, 0.0742, 0.0461], ["Nb", 0.8088, 0.3538, 0.3698], ["O", 0.308, 0.5829, 0.6221], ["O", 0.5668, 0.1042, 0.6641], ["Nb", 0.8298, 0.0887, 0.2009], ["Nb", 0.1772, 0.2705, 0.7894], ["O", 0.6077, 0.6551, 0.2066], ["O", 0.8667, 0.6095, 0.2002], ["O", 0.4514, 0.9049, 0.512], ["Nb", 0.2281, 0.3281, 0.2999], ["Nb", 0.7097, 0.0551, 0.6302], ["O", 0.5773, 0.1575, 0.0749], ["Nb", 0.9565, 0.0134, 0.9778], ["O", 0.159, 0.1144, 0.7905], ["O", 0.2914, 0.9385, 0.8624], ["Nb", 0.5107, 0.3181, 0.4472], ["O", 0.0902, 0.9389, 0.9497], ["O", 0.078, 0.502, 0.5805], ["O", 0.332, 0.2572, 0.8267], ["O", 0.0885, 0.9467, 0.6683], ["O", 0.5604, 0.3132, 0.8258], ["Nb", 0.2639, 0.0494, 0.2705], ["O", 0.3188, 0.3112, 0.1678], ["O", 0.8668, 0.8876, 0.9455], ["O", 0.9207, 0.0189, 0.3313], ["O", 0.9125, 0.7837, 0.7544], ["O", 0.4877, 0.1658, 0.4715], ["Nb", 0.0561, 0.3536, 0.5591], ["O", 0.4034, 0.116, 0.2254], ["O", 0.1583, 0.4589, 0.2637], ["O", 0.1719, 0.1716, 0.26], ["Nb", 0.6354, 0.079, 0.9457], ["Nb", 0.471, 0.217, 0.7571], ["O", 0.4545, 0.3295, 0.6265], ["O", 0.5078, 0.4747, 0.493], ["O", 0.6832, 0.4742, 0.9218], ["O", 0.6741, 0.3078, 0.4486], ["O", 0.5459, 0.8507, 0.1008], ["O", 0.7235, 0.0001, 0.2651], ["O", 0.7252, 0.1523, 0.8386], ["Nb", 0.237, 0.8751, 0.0118], ["O", 0.2896, 0.8394, 0.6591], ["Nb", 0.4479, 0.5037, 0.6426], ["Al", 0.4104, 0.05, 0.5182], ["O", 0.4182, 0.4813, 0.8036], ["Nb", 0.7892, 0.5345, 0.8187], ["O", 0.6821, 0.7902, 0.6795], ["Nb", 0.7663, 0.8333, 0.8313], ["O", 0.8056, 0.1785, 0.6236], ["O", 0.6532, 0.9252, 0.9008], ["O", 0.1837, 0.9039, 0.296], ["Nb", 0.0129, 0.536, 0.2081], ["O", 0.1232, 0.2988, 0.4338], ["O", 0.8002, 0.7941, 0.2971], ["Nb", 0.4747, 0.7251, 0.1028], ["O", 0.9094, 0.8516, 0.5046], ["O", 0.7101, 0.9833, 0.4913], ["O", 0.4957, 0.6757, 0.5854], ["O", 0.8167, 0.3673, 0.7806], ["O", 0.2002, 0.3348, 0.6511], ["O", 0.5372, 0.3114, 0.2775], ["O", 0.2784, 0.9815, 0.1107], ["Nb", 0.8177, 0.9191, 0.3863], ["O", 0.0577, 0.5246, 0.0608], ["O", 0.3464, 0.0738, 0.6532], ["Nb", 0.3731, 0.7749, 0.5463], ["O", 0.7368, 0.4872, 0.3337], ["O", 0.1041, 0.3595, 0.8934], ["O", 0.9026, 0.3542, 0.4958], ["O", 0.5087, 0.6025, 0.9961], ["O", 0.9384, 0.4135, 0.2737], ["O", 0.599, 0.5385, 0.7007], ["O", 0.8075, 0.2317, 0.2613], ["O", 0.8001, 0.5873, 0.665]]}, "structure_after_r2scan": {"lattice_angstrom": [[11.83, 0.134, -0.08], [0.134, 12.016, -0.127], [-0.08, -0.127, 11.701]], "sites_fractional": [["Al", 0.1519, 0.5917, 0.6716], ["O", 0.4897, 0.371, 0.0353], ["Nb", 0.5231, 0.4665, 0.9207], ["O", 0.6875, 0.6561, 0.4541], ["Nb", 0.2328, 0.995, 0.7312], ["O", 0.9802, 0.0348, 0.1179], ["O", 0.7796, 0.941, 0.7021], ["Nb", 0.2131, 0.7679, 0.2715], ["O", 0.0883, 0.6742, 0.2964], ["O", 0.37, 0.3789, 0.3954], ["O", 0.4998, 0.0935, 0.8605], ["Nb", 0.7257, 0.6377, 0.2911], ["O", 0.9206, 0.5161, 0.8782], ["O", 0.3579, 0.7228, 0.2144], ["O", 0.9412, 0.1347, 0.8772], ["Nb", 0.8682, 0.2197, 0.7606], ["Nb", 0.4795, 0.2524, 0.1531], ["Nb", 0.6461, 0.6205, 0.6033], ["Al", 0.0658, 0.5108, 0.9168], ["Nb", 0.9938, 0.8243, 0.6303], ["O", 0.355, 0.7761, 0.9907], ["O", 0.1347, 0.5819, 0.8154], ["O", 0.1017, 0.7179, 0.6084], ["O", 0.3273, 0.0523, 0.4204], ["O", 0.7453, 0.6744, 0.8791], ["O", 0.1651, 0.7901, 0.1135], ["O", 0.0076, 0.2699, 0.6992], ["O", 0.2962, 0.7533, 0.4261], ["O", 0.7886, 0.068, 0.032], ["Nb", 0.8187, 0.3522, 0.3603], ["O", 0.2908, 0.5593, 0.6246], ["O", 0.5514, 0.1018, 0.6461], ["Nb", 0.8339, 0.0847, 0.1924], ["Nb", 0.1758, 0.2763, 0.7997], ["O", 0.6008, 0.6483, 0.2022], ["O", 0.8683, 0.6179, 0.2149], ["O", 0.4697, 0.9138, 0.5253], ["Nb", 0.2446, 0.3443, 0.3046], ["Nb", 0.7055, 0.0541, 0.6318], ["O", 0.5855, 0.1584, 0.0632], ["Nb", 0.9556, 0.0019, 0.9649], ["O", 0.1523, 0.1227, 0.7957], ["O", 0.2989, 0.9531, 0.8621], ["Nb", 0.5245, 0.328, 0.4521], ["O", 0.0935, 0.931, 0.9325], ["O", 0.0586, 0.5061, 0.5871], ["O", 0.3311, 0.254, 0.8379], ["O", 0.0783, 0.9462, 0.6785], ["O", 0.5602, 0.308, 0.8249], ["Nb", 0.2792, 0.0593, 0.2725], ["O", 0.3302, 0.3194, 0.1695], ["O", 0.8674, 0.8814, 0.9271], ["O", 0.9189, 0.0119, 0.3212], ["O", 0.9048, 0.7673, 0.7399], ["O", 0.4922, 0.1818, 0.4631], ["Nb", 0.0592, 0.3583, 0.5618], ["O", 0.4152, 0.1232, 0.2185], ["O", 0.1658, 0.4682, 0.2624], ["O", 0.1917, 0.1861, 0.2673], ["Nb", 0.6391, 0.0706, 0.9353], ["Nb", 0.4648, 0.2158, 0.7581], ["O", 0.4455, 0.3304, 0.6252], ["O", 0.5478, 0.4805, 0.5315], ["O", 0.6859, 0.4644, 0.941], ["O", 0.6868, 0.3092, 0.4473], ["O", 0.5452, 0.8509, 0.1035], ["O", 0.7201, 0.0084, 0.2528], ["O", 0.7217, 0.1298, 0.8117], ["Nb", 0.2389, 0.8814, 0.0079], ["O", 0.2869, 0.8518, 0.6557], ["Nb", 0.4309, 0.4958, 0.6616], ["Al", 0.4328, 0.0622, 0.5314], ["O", 0.3931, 0.468, 0.8143], ["Nb", 0.7775, 0.5188, 0.8275], ["O", 0.67, 0.7545, 0.683], ["Nb", 0.7576, 0.8142, 0.8187], ["O", 0.8181, 0.1596, 0.6161], ["O", 0.6508, 0.9157, 0.8939], ["O", 0.1932, 0.918, 0.2999], ["Nb", 0.0174, 0.5489, 0.2167], ["O", 0.1434, 0.3165, 0.4389], ["O", 0.7709, 0.7955, 0.3038], ["Nb", 0.4747, 0.7277, 0.1008], ["O", 0.9076, 0.858, 0.4963], ["O", 0.7024, 0.9933, 0.4835], ["O", 0.4753, 0.6686, 0.6053], ["O", 0.8, 0.3509, 0.7849], ["O", 0.1991, 0.3428, 0.6626], ["O", 0.548, 0.3157, 0.2766], ["O", 0.2795, 0.9878, 0.1099], ["Nb", 0.8086, 0.9228, 0.381], ["O", 0.0538, 0.5425, 0.0657], ["O", 0.3378, 0.0837, 0.6535], ["Nb", 0.3841, 0.7911, 0.5502], ["O", 0.7362, 0.4804, 0.3205], ["O", 0.1079, 0.3667, 0.9081], ["O", 0.9105, 0.3389, 0.4913], ["O", 0.5051, 0.6049, 0.9888], ["O", 0.9464, 0.4249, 0.2818], ["O", 0.5773, 0.5364, 0.7477], ["O", 0.8203, 0.232, 0.2488], ["O", 0.7765, 0.5479, 0.6624]]}, "run_times": ["r²SCAN and HSE06 on the channel's crystal in our DFT code (4 atoms): 11 s on 16 vCPUs (Intel Xeon).", "melt and quench of the insulator on the channel with PET-MAD, 10 runs (279 atoms): 1,308 to 8,307 s each on 16 vCPUs (AMD EPYC).", "r²SCAN relaxation of the stack in our DFT code, 10 runs (369 atoms): 418 to 796 s each on 16 vCPUs (AMD EPYC, Intel Xeon).", "melt, quench and vibrations of the glass with PET-MAD, on its energy's gradient, 6 runs (102 atoms): 2,949 to 3,103 s each on 4 vCPUs (AMD EPYC).", "r²SCAN relaxation of the glass in our DFT code, 6 runs (102 atoms): 189 to 676 s each on 16 vCPUs (AMD EPYC, Intel Xeon).", "levels of the glass in our DFT code, once with HSE06 and twice with dielectric-dependent PBE0, 6 runs (102 atoms): 336 to 571 s each on 16 vCPUs (AMD EPYC, Intel Xeon)."]}